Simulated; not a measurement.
{"material": "amorphous SiO₂/largely crystalline HfO₂ with an oxide layer of 75% Ta and 25% Gd", "family": "dipole layers between amorphous silica and largely crystalline hafnia", "design": {"dopant": "Gd", "codopant": "Ta", "share": 75}, "added_cations_1e14_per_cm2": {"Gd": 1.81, "Ta": 5.44}, "method": "Learned potentials made this structure. NEP89 quenched the two films, and PET-MAD relaxed them, and then, with every mass set to 25 u, melted the middle of the stack at 5000 K, held it at 3200 K for 4.5 ps, cooled it to 1400 K in 9 ps and then to 100 K, and relaxed it. r²SCAN in VASP at 420 eV (PAW, Γ point, dipole correction) then relaxed it for up to 12 steps, towards 0.12 eV/Å. Atoms tagged 0 stayed where the potentials put them, and those tagged 2 moved as one body. A threshold shift is the vacuum step of a blank, which is the same stack with a layer of HfO₂, less this stack's. The learned potential is poor for open 4f shells, so it melted Y in place of Gd, and only the DFT relaxation tells the two apart. There Gd is trivalent, with its 4f electrons held in the core, so their levels are left out of the gap. Our DFT code has no PAW file of Eu, Gd or Yb with 4f in the core, so VASP calculated these cells. The undoped ones are our DFT code's.", "check_against_measurements": "This method missed its check: for six elements, differences between mean shifts were 0.32 V off, where 0.25 was allowed and predicting no change gives 0.44. That supports a large change's direction, and not its size. The other quantities are unchecked. Measured with Gd alone, in other stacks: about −0.35 V from a cap of unknown dose, though +0.11 V without the gate's silicon overlayer (Caraveo-Frescas et al., Applied Physics Letters, 2012).", "limits": "There is no silicon channel, gate metal or fixed charge, and the layer was put at the interface by hand. The potentials have no explicit long-range electrostatics. PET-MAD's energies favour large dipoles more than r²SCAN's do, so it probably exaggerates differences between layers. The slab's free faces can set its gap. The melt's height is fixed by an assumed volume for each oxide, which the added thickness mostly repeats.", "note": "This is one small glass. Its step scatters from glass to glass by 0.6 to 1.2 V, depending on the layer, so only the mean of many is a prediction. A state's shares are of its weight inside VASP's PAW spheres, and another division would give other shares.", "zero_of_the_shifts": "The blank only adds HfO₂ to HfO₂, which should shift nothing, yet its vacuum step lies 0.26 ± 0.05 V from that of the stack with no layer, for an unknown cause. So the zero of these shifts is unsure by about that much, and those from the blank were mostly more negative than the measured ones. This layer's mean shift is negative from the blank and positive from the stack with no layer, so the calculation doesn't show which way it moves a threshold.", "threshold_shift_of_all_cells_V": {"mean": -0.2, "standard_error": 0.069, "cells": 125, "mean_from_the_stack_with_no_layer": 0.067}, "r2SCAN": {"vacuum_step_hafnia_less_silica_eV": -1.632, "slab_gap_eV": 3.332, "highest_filled_state_shares": {"O": 0.97, "Si": 0.0, "Hf": 0.01, "Ta": 0.01, "Gd": 0.0}, "lowest_empty_state_shares": {"O": 0.1, "Si": 0.0, "Hf": 0.04, "Ta": 0.84, "Gd": 0.01}, "threshold_shift_V": 0.667, "largest_force_left_eV_per_angstrom": 0.093, "dopants": {"Gd": {"effective_coordination_number": 4.97, "oxygen_bond_angstrom": 2.287, "share_of_its_oxygens_on_Si": 0.0, "share_of_its_oxygens_on_Hf": 0.64}, "Ta": {"effective_coordination_number": 4.87, "oxygen_bond_angstrom": 1.934, "share_of_its_oxygens_on_Si": 0.31, "share_of_its_oxygens_on_Hf": 0.5}}, "Si_O_Si_bridges": 42, "oxygens_on_one_Si": 12, "O_O_bonds": 0}, "HSE06_on_that_structure": {"slab_gap_eV": 4.463}, "structure_from_the_learned_potentials": {"cell_angstrom": [10.5, 10.5, 30.0], "elements": "O Si Si Si O O O Si O O O O O O O Si O O Si Si O O Si O O Si O O Si O Si O Si O Si O O O Si O O O O O Si Si O O O Si O O O O Si O O Si O O O O O Si O Si O Si Si Si O O O O Hf O O O Hf Hf O Hf O Hf Hf O O Hf O O O O Hf O O O O Hf Hf O O O Hf O O Hf O O O O Hf O Hf Hf O O Hf Hf Hf O O O O O O O O O Hf O O Hf Hf Hf Hf O O O O Hf O O O O O O O O Ta Ta O Ta Ta O O O O O O O Ta O O O O Gd O Ta O Gd", "tags": "00010101100101010011101101110001011110000001000010010101011110101100010112121211111222221212111212222222112122211212121121221211112122121122211111111111111111111111111111", "positions_angstrom": [[7.743, 0.365, 5.777], [9.655, 6.299, 8.395], [7.18, 1.645, 6.652], [8.54, 7.235, 11.176], [1.966, 5.513, 5.979], [2.785, 4.09, 9.872], [10.245, 7.582, 7.61], [2.887, 9.428, 10.469], [2.703, 0.532, 10.782], [6.762, 8.245, 5.582], [7.498, 1.3, 8.23], [0.023, 0.388, 10.953], [8.402, 5.485, 7.745], [2.31, 2.43, 19.109], [0.429, 5.288, 8.317], [9.586, 10.016, 11.911], [3.124, 0.401, 7.003], [3.268, 7.054, 7.741], [1.347, 8.734, 13.164], [2.025, 4.047, 11.27], [6.903, 7.31, 11.134], [9.973, 4.476, 6.025], [5.272, 7.452, 11.041], [6.069, 9.458, 12.796], [5.882, 6.712, 7.57], [0.288, 5.918, 12.811], [9.092, 8.731, 11.079], [6.972, 10.324, 10.375], [1.796, 0.036, 7.873], [5.55, 1.588, 6.452], [4.544, 6.226, 8.328], [2.018, 8.719, 11.664], [3.195, 3.532, 8.42], [9.142, 6.531, 9.873], [9.05, 1.608, 17.492], [4.986, 0.704, 17.058], [0.442, 4.665, 13.862], [1.057, 1.199, 8.768], [6.973, 10.341, 8.779], [4.412, 6.795, 5.443], [4.245, 4.676, 7.945], [9.366, 8.758, 5.591], [4.045, 2.17, 8.528], [4.723, 6.766, 12.437], [7.913, 9.271, 6.171], [8.308, 4.665, 6.348], [7.144, 5.593, 5.544], [2.264, 9.379, 8.918], [4.819, 8.958, 15.499], [2.872, 6.86, 6.163], [5.365, 10.351, 8.421], [4.793, 6.384, 9.906], [7.734, 9.245, 7.82], [4.389, 8.782, 10.635], [6.051, 6.814, 5.958], [1.206, 2.649, 11.213], [7.751, 3.126, 6.322], [6.798, 0.165, 11.978], [10.408, 9.458, 13.165], [2.1, 9.591, 14.308], [9.713, 7.937, 16.145], [1.903, 3.441, 7.408], [9.267, 6.413, 12.417], [0.908, 4.65, 6.884], [1.046, 5.318, 11.493], [2.354, 0.499, 15.12], [0.64, 10.018, 6.902], [0.274, 8.526, 6.411], [4.538, 0.976, 7.57], [1.261, 1.235, 10.412], [1.712, 7.989, 5.773], [8.356, 0.369, 12.431], [8.733, 5.994, 18.834], [2.091, 5.813, 22.736], [10.162, 2.41, 20.458], [10.064, 2.318, 22.529], [1.184, 1.708, 14.922], [2.092, 9.314, 22.739], [4.057, 2.482, 20.609], [4.628, 5.757, 20.407], [9.313, 0.193, 16.828], [10.034, 5.922, 20.391], [3.53, 7.521, 20.472], [3.557, 9.312, 24.136], [6.222, 0.569, 23.034], [7.337, 2.32, 22.737], [4.809, 5.818, 22.552], [6.222, 7.567, 23.035], [5.45, 8.885, 18.551], [4.852, 0.566, 24.509], [8.971, 2.782, 13.95], [7.667, 4.069, 24.553], [9.603, 9.46, 20.33], [5.904, 3.846, 20.975], [0.606, 4.152, 20.86], [7.334, 9.319, 22.739], [3.324, 0.596, 20.587], [3.557, 2.312, 24.136], [8.814, 2.317, 24.117], [10.106, 7.568, 24.484], [7.666, 0.57, 24.552], [10.062, 5.816, 22.529], [3.556, 5.812, 24.134], [4.809, 9.318, 22.553], [8.761, 7.641, 20.714], [1.78, 0.447, 19.064], [2.409, 7.562, 24.553], [8.661, 0.837, 20.517], [2.409, 4.062, 24.552], [4.852, 7.564, 24.51], [0.977, 0.562, 23.017], [3.139, 7.753, 17.172], [2.119, 7.543, 19.033], [0.977, 4.062, 23.014], [0.869, 4.174, 16.554], [2.409, 0.562, 24.557], [7.119, 2.196, 20.121], [8.814, 5.816, 24.117], [2.218, 4.199, 18.151], [3.283, 4.275, 20.566], [10.107, 4.064, 24.485], [8.285, 9.162, 18.697], [10.104, 0.567, 24.485], [4.852, 4.066, 24.51], [6.017, 7.683, 20.895], [4.81, 2.319, 22.553], [5.935, 0.612, 20.89], [7.28, 9.78, 15.348], [4.644, 9.383, 20.418], [0.596, 9.205, 18.965], [2.092, 2.311, 22.738], [7.274, 7.418, 19.22], [0.976, 7.563, 23.014], [8.813, 9.317, 24.117], [5.661, 0.179, 14.425], [7.336, 5.818, 22.738], [0.85, 5.88, 18.639], [8.585, 3.548, 20.261], [7.667, 7.567, 24.551], [6.222, 4.068, 23.035], [10.062, 9.317, 22.529], [4.104, 5.592, 14.967], [0.702, 0.556, 20.826], [3.781, 1.003, 14.611], [6.44, 2.001, 15.394], [3.437, 5.741, 18.523], [3.179, 4.132, 12.461], [5.306, 2.515, 19.01], [7.478, 3.608, 14.842], [8.317, 9.022, 16.654], [5.94, 5.882, 18.929], [4.141, 9.411, 17.128], [4.546, 5.137, 13.307], [6.252, 4.364, 13.547], [3.098, 9.453, 18.968], [10.352, 1.791, 18.501], [1.128, 7.145, 13.478], [3.777, 3.446, 16.985], [6.348, 4.218, 16.472], [7.152, 7.424, 17.07], [0.034, 3.213, 15.02], [7.553, 1.868, 18.129], [0.861, 7.391, 20.82], [8.63, 5.008, 15.284], [2.42, 0.1, 16.75], [9.694, 5.939, 16.908], [6.058, 1.386, 12.732], [5.422, 2.55, 17.088], [9.134, 2.81, 16.399], [5.132, 6.218, 16.914]]}, "structure_after_r2SCAN": {"cell_angstrom": [10.5, 10.5, 30.0], "elements": "O Si Si Si O O O Si O O O O O O O Si O O Si Si O O Si O O Si O O Si O Si O Si O Si O O O Si O O O O O Si Si O O O Si O O O O Si O O Si O O O O O Si O Si O Si Si Si O O O O Hf O O O Hf Hf O Hf O Hf Hf O O Hf O O O O Hf O O O O Hf Hf O O O Hf O O Hf O O O O Hf O Hf Hf O O Hf Hf Hf O O O O O O O O O Hf O O Hf Hf Hf Hf O O O O Hf O O O O O O O O Ta Ta O Ta Ta O O O O O O O Ta O O O O Gd O Ta O Gd", "tags": "00010101100101010011101101110001011110000001000010010101011110101100010112121211111222221212111212222222112122211212121121221211112122121122211111111111111111111111111111", "positions_angstrom": [[7.743, 0.365, 5.777], [9.655, 6.299, 8.395], [7.18, 1.645, 6.652], [8.459, 7.202, 11.132], [1.966, 5.513, 5.979], [2.722, 4.069, 9.853], [10.245, 7.582, 7.61], [2.813, 9.401, 10.482], [2.559, 0.484, 10.856], [6.762, 8.245, 5.582], [7.498, 1.3, 8.23], [-0.133, 0.387, 10.92], [8.402, 5.485, 7.745], [1.954, 2.222, 18.936], [0.429, 5.288, 8.317], [9.481, 9.947, 11.865], [3.124, 0.401, 7.003], [3.268, 7.054, 7.741], [1.243, 8.607, 13.103], [1.876, 4.019, 11.197], [6.836, 7.293, 11.113], [9.973, 4.476, 6.025], [5.207, 7.486, 11.059], [5.865, 9.358, 12.689], [5.882, 6.712, 7.57], [0.146, 5.84, 12.742], [9.029, 8.687, 10.98], [6.941, 10.313, 10.371], [1.796, 0.036, 7.873], [5.55, 1.588, 6.452], [4.544, 6.226, 8.328], [1.941, 8.609, 11.62], [3.195, 3.532, 8.42], [9.11, 6.484, 9.864], [8.698, 1.478, 17.332], [4.761, 0.505, 16.817], [0.241, 4.552, 13.754], [1.057, 1.199, 8.768], [6.973, 10.341, 8.779], [4.412, 6.795, 5.443], [4.245, 4.676, 7.945], [9.366, 8.758, 5.591], [4.045, 2.17, 8.528], [4.607, 6.764, 12.409], [7.913, 9.271, 6.171], [8.308, 4.665, 6.348], [7.144, 5.593, 5.544], [2.264, 9.379, 8.918], [4.523, 8.742, 15.371], [2.872, 6.86, 6.163], [5.365, 10.351, 8.421], [4.757, 6.409, 9.903], [7.734, 9.245, 7.82], [4.32, 8.798, 10.615], [6.051, 6.814, 5.958], [1.055, 2.632, 11.162], [7.751, 3.126, 6.322], [6.69, 0.073, 11.973], [10.319, 9.348, 13.084], [1.959, 9.465, 14.261], [9.449, 7.751, 16.038], [1.903, 3.441, 7.408], [9.144, 6.386, 12.392], [0.908, 4.65, 6.884], [0.891, 5.286, 11.401], [2.136, 0.413, 15.011], [0.64, 10.018, 6.902], [0.274, 8.526, 6.411], [4.538, 0.976, 7.57], [1.146, 1.201, 10.412], [1.712, 7.989, 5.773], [8.231, 0.197, 12.488], [8.372, 5.779, 18.731], [1.591, 5.611, 22.572], [9.717, 2.206, 20.314], [9.564, 2.116, 22.365], [0.958, 1.579, 14.778], [1.592, 9.112, 22.575], [3.622, 2.292, 20.418], [4.232, 5.603, 20.222], [8.906, 0.045, 16.69], [9.672, 5.746, 20.252], [3.1, 7.352, 20.319], [3.057, 9.11, 23.972], [5.722, 0.368, 22.87], [6.837, 2.119, 22.573], [4.309, 5.617, 22.388], [5.722, 7.366, 22.871], [5.082, 8.643, 18.412], [4.352, 0.364, 24.345], [8.779, 2.609, 13.779], [7.168, 3.868, 24.389], [9.244, 9.24, 20.181], [5.406, 3.636, 20.819], [0.169, 3.94, 20.723], [6.834, 9.117, 22.575], [2.911, 0.407, 20.466], [3.057, 2.11, 23.972], [8.314, 2.116, 23.953], [9.606, 7.366, 24.32], [7.166, 0.369, 24.388], [9.562, 5.615, 22.365], [3.056, 5.611, 23.97], [4.309, 9.116, 22.389], [8.344, 7.445, 20.581], [1.416, 0.272, 18.935], [1.909, 7.36, 24.389], [8.245, 0.611, 20.341], [1.909, 3.861, 24.388], [4.352, 7.362, 24.346], [0.477, 0.361, 22.853], [2.687, 7.661, 16.99], [1.746, 7.404, 18.844], [0.477, 3.861, 22.85], [0.603, 4.003, 16.465], [1.909, 0.36, 24.393], [6.704, 1.952, 20.008], [8.314, 5.615, 23.953], [1.972, 4.054, 18.068], [2.857, 4.113, 20.196], [9.608, 3.862, 24.321], [7.941, 8.953, 18.573], [9.605, 0.366, 24.321], [4.352, 3.864, 24.346], [5.58, 7.471, 20.744], [4.31, 2.118, 22.389], [5.513, 0.375, 20.763], [6.982, 9.518, 15.203], [4.231, 9.186, 20.273], [0.241, 9.038, 18.797], [1.592, 2.11, 22.574], [6.914, 7.219, 19.108], [0.476, 7.362, 22.85], [8.313, 9.115, 23.953], [5.412, 0.022, 14.365], [6.836, 5.616, 22.574], [0.527, 5.698, 18.561], [8.129, 3.31, 20.158], [7.167, 7.365, 24.387], [5.722, 3.866, 22.871], [9.562, 9.116, 22.365], [3.869, 5.449, 14.847], [0.275, 0.367, 20.677], [3.562, 0.914, 14.485], [6.25, 1.79, 15.296], [3.116, 5.693, 18.346], [2.99, 4.079, 12.402], [4.934, 2.181, 18.892], [7.24, 3.386, 14.632], [8.026, 8.814, 16.535], [5.621, 5.662, 18.831], [3.804, 9.243, 16.975], [4.377, 5.084, 13.183], [6.042, 4.218, 13.374], [2.75, 9.3, 18.817], [9.966, 1.625, 18.374], [1.023, 7.026, 13.432], [3.572, 3.344, 16.966], [6.11, 4.012, 16.297], [6.886, 7.202, 16.964], [-0.192, 3.087, 14.886], [7.197, 1.768, 17.976], [0.399, 7.285, 20.678], [8.375, 4.816, 15.069], [2.153, 0.033, 16.641], [9.345, 5.725, 16.781], [5.955, 1.288, 12.745], [5.216, 2.365, 16.972], [8.858, 2.666, 16.238], [4.832, 6.052, 16.77]]}, "run_times": ["melt and quench of 2 cells with the learned potential PET-MAD, 64 runs (170 atoms): 2,797 to 6,468 s each on 4 vCPUs (AMD EPYC, Intel Xeon).", "r²SCAN relaxation in VASP, 127 runs (170 atoms): 1,144 to 11,300 s each on 16 vCPUs (AMD EPYC, Intel Xeon).", "HSE06 single point in VASP, 4 runs (170 atoms): 1,618 to 2,633 s each on 16 vCPUs (AMD EPYC)."]}